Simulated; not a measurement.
{"formula": "Al2TiO5", "space_group": "Cmcm", "property": "effective masses", "method": {"name": "r²SCAN without spin–orbit coupling or phonons, as the bare bands' conductivity masses, averaged over each edge's carriers at 300 K", "program": "The DFT code and BoltzTraP2 26.3.1", "known_error": "In our tests against HSE06 with spin–orbit coupling, r²SCAN's mean masses were 8% off for the electrons of 12 semiconductors and 13% off for the holes of nine, which were mostly too light."}, "notes": ["A carrier's mass is the harmonic mean over directions.", "The distance to the next band is the least at one k-point, among the states within 0.1 eV of the edge.", "Coordinates of k are in the reciprocal axes of the conventional cell.", "The remaining notes are on the crystal's structure and ground state.", "In a wide-gap oxide of Ti, V, Nb, Ta, Mo or W, the gap in r²SCAN is typically 0 to 15% below the measured edge of absorption, by our tests."], "structure": {"cell": {"a": 3.592, "b": 9.346, "c": 9.67}, "sites": [["Al", "8f", 0, 0.1405, 0.0557], ["Ti", "4c", 0, 0.8159, 0.25], ["O", "4c", 0, 0.2359, 0.25], ["O", "8f", 0, 0.0445, 0.617], ["O", "8f", 0, 0.3125, 0.5665]], "relaxed_in": "r²SCAN", "starting_structure": "a calculated one from the Materials Project"}, "values": {"electron_mass_mₑ": 2.9, "electron_masses_by_direction_mₑ": {"along a": 1.8, "along b": 4.1, "along c": 4.2}, "electron_density_of_states_mass_mₑ": 2.9, "effective_density_of_conduction_states_at_300_K_per_cm3": 1.3e+20, "conduction_bottom_at": "zone-boundary point k = (0, 1, 0)", "distance_to_the_next_conduction_band_eV": 0.0, "hole_mass_mₑ": 1.2, "hole_masses_by_direction_mₑ": {"along c": 0.71, "along b": 1.2, "along a": 3.0}, "hole_density_of_states_mass_mₑ": 1.3, "effective_density_of_valence_states_at_300_K_per_cm3": 3.7e+19, "valence_top_at": "Γ", "distance_to_the_next_valence_band_eV": 0.26}, "ground_state": {"method": "r²SCAN", "program": "dft", "energy_above_hull_meV_per_atom": 22, "magnetic_order": "none"}, "run_times": {"this_property": ["r²SCAN single point with band energies (16 atoms, 80 k-points, bands at 68 k-points): 17 s on 4 vCPUs (Intel Xeon).", "r²SCAN single point with band energies, 4 runs (16 atoms, 80 k-points): from 8 s (bands at 204 k-points) to 19 s (bands at 320 k-points) on 16 vCPUs, summing to 63 s.", "BoltzTraP2, band interpolation and Boltzmann transport (16 atoms, 7 bands, 522 irreducible k-points): 7 s on 4 vCPUs (AMD EPYC).", "Together these used 18 vCPU-minutes."]}}